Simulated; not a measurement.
{"formula": "Sc12IrIn3", "space_group": "P4/mmm", "property": "Bader charges", "method": {"name": "r²SCAN, with Bader's analysis of the density", "program": "our DFT code", "known_error": "In our tests on over 100 crystals, our DFT code's and VASP's mean charges of an element differed by 0.01 e in the median, and by about 0.3 e at most, in perchlorates, where our DFT code's match a calculation with all the electrons."}, "notes": ["Sites are numbered by element in the order of the structure's list, and are given only where an element's atoms differ by 0.05 e or more.", "A Bader charge is not an oxidation state: in a salt it's usually smaller, and in an alloy it also counts how the atoms share the space.", "Our own script averages the atoms' charges, and gives any maximum of the density on a bond between two like atoms of a non-metal or metalloid to those atoms.", "Electrons between the atoms, as in an electride, count as an atom's unless the density has a maximum there.", "The values leave out spin–orbit coupling.", "The remaining notes are on the crystal's structure and ground state.", "r²SCAN can give a metal moments that are too large, or that the real one lacks, and can choose the wrong order."], "caution": "The crystal's structure or ground state is in some doubt; see the notes after the results.", "structure": {"cell": {"a": 4.533, "c": 17.357}, "sites": [["Sc", "1a", 0, 0, 0], ["Sc", "1b", 0, 0, 0.5], ["Sc", "2g", 0, 0, 0.2401], ["Sc", "4i", 0, 0.5, 0.1056], ["Sc", "4i", 0, 0.5, 0.3695], ["Ir", "1c", 0.5, 0.5, 0], ["In", "1d", 0.5, 0.5, 0.5], ["In", "2h", 0.5, 0.5, 0.2409]], "relaxed_in": "r²SCAN", "starting_structure": "a calculated one from the Alexandria database"}, "values": {"mean_charges_e": {"Sc": 0.94, "Ir": -3.53, "In": -2.38}, "charges_of_unlike_sites_e": {"Sc1": 0.06, "Sc2": 0.9, "Sc3": 1.02, "Sc4": 1.15, "Sc5": 0.92, "In1": -2.42, "In2": -2.36}, "mean_basin_volumes_Å3": {"Sc": 16.1, "Ir": 37.7, "In": 40.5}, "electrons_outside_the_atoms_per_formula_unit": 0.6}, "ground_state": {"method": "r²SCAN", "program": "our DFT code", "energy_above_hull_meV_per_atom": 77, "magnetic_order": "ferrimagnetic", "kind_of_order_is_decided_in_this_method": false}, "notes_on_the_results": {"notes": ["The density has maxima away from the nuclei, whose 0.60 electrons per formula unit belong to no atom.", "The remaining notes are on the crystal's structure and ground state.", "The magnetic order is undecided, since the lowest states are too close to rank with confidence."]}, "run_times": {"this_property": ["Our DFT code, r²SCAN single point with Bader charges (16 atoms, 256 k-points, spin-polarised): 55 s on 16 vCPUs (AMD EPYC)."]}}